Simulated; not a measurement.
{"formula": "Nd2Zn5Sn", "space_group": "Cmcm", "property": "Bader charges", "method": {"name": "r²SCAN, with Bader's analysis of the density", "program": "our DFT code", "known_error": "In our tests on ten compounds of lanthanides with 4f in the core, our DFT code's charge on the lanthanide was 0.03 to 0.08 e higher than VASP's, and no other element's differed by more."}, "notes": ["Sites are numbered by element in the order of the structure's list, and are given only where an element's atoms differ by 0.05 e or more.", "A Bader charge is not an oxidation state: in a salt it's usually smaller, and in an alloy it also counts how the atoms share the space.", "Our own script averages the atoms' charges, and gives any maximum of the density on a bond between two like atoms of a non-metal or metalloid to those atoms.", "Electrons between the atoms, as in an electride, count as an atom's unless the density has a maximum there.", "The values leave out spin–orbit coupling.", "The remaining notes are on the crystal's structure and ground state.", "Nd is calculated as trivalent, with its 4f electrons held in the core, so their moment and levels are left out. Its PAW file is pslibrary's, regenerated with an added f projector that was set by agreement with VASP.", "The ground state's values with spin–orbit coupling are our DFT code's without it, plus the changes that VASP finds in r²SCAN, since our DFT code can't add it with our PAW files that hold 4f electrons in the core."], "values": {"mean_charges_e": {"Nd": 1.46, "Zn": -0.36, "Sn": -1.11}, "charges_of_unlike_sites_e": {"Zn1": -0.17, "Zn2": -0.44, "Zn3": -0.38}, "mean_basin_volumes_Å3": {"Nd": 21.2, "Zn": 18.1, "Sn": 31.6}}, "structure": {"cell": {"a": 4.43, "b": 16.484, "c": 9.015}, "sites": [["Nd", "4a", 0, 0, 0], ["Nd", "4c", 0, 0.2053, 0.25], ["Zn", "4c", 0, 0.3943, 0.25], ["Zn", "8f", 0, 0.1855, 0.6092], ["Zn", "8f", 0, 0.3433, 0.5154], ["Sn", "4c", 0, 0.5549, 0.25]], "relaxed_in": "r²SCAN", "starting_structure": "a measured one from the Crystallography Open Database"}, "ground_state": {"method": "r²SCAN", "program": "our DFT code", "energy_above_hull_meV_per_atom": 0, "magnetic_order_without_4f_moments": "none"}, "run_times": {"this_property": ["Our DFT code, r²SCAN single point with Bader charges (16 atoms, 270 k-points): 26 s on 16 vCPUs (AMD EPYC)."]}}